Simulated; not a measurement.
{"formula": "Ni6SnGe", "space_group": "P4/mmm", "property": "magnetic ground state among collinear orders", "method": {"name": "r²SCAN", "program": "dft", "known_error": "On metals of V to Ni other than oxides and halides in our tests, it told rightly whether a magnet has a net moment or is an antiferromagnet in 82 of 96, made strong magnets' net moments 14% too large on average, and gave moments to 13 of 22 that have no magnetic order. Its competing phases and elements may have used any of our builds. Put on one zero, their energies agreed within 0.13 meV per atom in nine of ten, but about one magnetic run in fifty ended in another state."}, "notes": ["The moments are spins alone, and a site's is that within a sphere whose radius is about 0.4 of its atom's shortest bond.", "A label such as Ni1 counts that element's sites, in the structure's order.", "The values with spin–orbit coupling rest on a further run, with no atom moved and the spins started along c. All the others leave it out.", "Moments that are too large can reverse the polarisation's sign, as they do in iron.", "In our tests r²SCAN made most magnetic metals' net moments too large, a few by over half. A weak moment can be several times too large, and even a large one may not be real."], "caution": "Some of these results are doubtful; see the notes after them.", "structure": {"cell": {"a": 3.621, "c": 7.19}, "sites": [["Ni", "1a", 0, 0, 0], ["Ni", "1b", 0, 0, 0.5], ["Ni", "4i", 0, 0.5, 0.2636], ["Sn", "1c", 0.5, 0.5, 0], ["Ge", "1d", 0.5, 0.5, 0.5]], "relaxed_in": "r²SCAN", "starting_structure": "a calculated one from the Alexandria database"}, "values": {"magnetic_order": "ferromagnetic", "kind_of_order_is_decided_in_this_method": false, "net_moment_μB_per_formula_unit": 0.27, "magnetisation_T": 0.033, "site_moments_μB": {"Ni1": 0.03, "Ni2": 0.1, "Ni3": 0.05}, "spin_polarisation_at_fermi_level_percent": -51, "with_spin_orbit": {"net_spin_moment_μB_per_formula_unit": 0.21}, "without_it_on_the_same_k_points": {"net_spin_moment_μB_per_formula_unit": 0.23}, "list_of_orders": [{"order": "parallel spins", "energy_meV_per_magnetic_atom": 0}, {"order": "no moments", "energy_meV_per_magnetic_atom": 0.3}]}, "ground_state": {"method": "r²SCAN", "program": "dft", "energy_above_hull_meV_per_atom": 9}, "notes_on_the_results": {"notes": ["By their coarse meshes of k-points, the list's energies can be several meV off.", "The polarisation is averaged over about 0.1 eV, and is negative since it favours the minority spin.", "The magnetic order is undecided, since the lowest states are too close to rank with confidence. The values are for one of them. DFT often gives a metal weak moments that the real one lacks, so this one's may not be real.", "No state is clearly lower than this one, of those found from seven collinear starts. The list's distances and energies, per magnetic atom, are from rougher runs with fewer k-points, on the structure relaxed from parallel spins. With the full k-points, and relaxed only where that promised a gain, the best other state lies 0.4 meV per magnetic atom higher. One rougher run, whose opposed spins are slight within the atomic spheres, ended 0.2 meV per magnetic atom above parallel spins, and isn't counted among the other states. The atoms that count as magnetic here are 5/6 of the Ni."]}}